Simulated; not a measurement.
{"formula": "Fe3Ni6Zn", "space_group": "P2_1/m", "property": "Bader charges", "method": {"name": "r²SCAN, with Bader's analysis of the density", "program": "our DFT code", "known_error": "In our tests on over 100 crystals, our DFT code's and VASP's mean charges of an element differed by 0.01 e in the median, and by about 0.3 e at most, in perchlorates, where our DFT code's match a calculation with all the electrons."}, "notes": ["Sites are numbered by element in the order of the structure's list, and are given only where an element's atoms differ by 0.05 e or more.", "A Bader charge is not an oxidation state: in a salt it's usually smaller, and in an alloy it also counts how the atoms share the space.", "Our own script averages the atoms' charges, and gives any maximum of the density on a bond between two like atoms of a non-metal or metalloid to those atoms.", "Electrons between the atoms, as in an electride, count as an atom's unless the density has a maximum there.", "The remaining notes are on the crystal's structure and ground state.", "r²SCAN puts the magnetic metals Cr, Fe and Co too low in energy beside many of their compounds, so one that has been made can seem unstable, most of all where that element is among its competing phases.", "r²SCAN can give a metal moments that are too large, or that the real one lacks, and can choose the wrong order."], "values": {"mean_charges_e": {"Fe": 0.37, "Ni": -0.23, "Zn": 0.25}, "charges_of_unlike_sites_e": {"Fe1": 0.34, "Fe2": 0.43, "Fe3": 0.35, "Ni1": -0.24, "Ni2": -0.25, "Ni3": -0.2, "Ni4": -0.13, "Ni5": -0.25, "Ni6": -0.28}, "mean_basin_volumes_Å3": {"Fe": 10.5, "Ni": 11.5, "Zn": 11.0}}, "structure": {"cell": {"a": 7.845, "b": 3.562, "c": 7.975, "beta": 91.14}, "sites": [["Fe", "2e", 0.0536, 0.25, 0.4018], ["Fe", "2e", 0.2499, 0.25, 0.9974], ["Fe", "2e", 0.8494, 0.25, 0.7944], ["Ni", "2e", 0.1474, 0.25, 0.7032], ["Ni", "2e", 0.3519, 0.25, 0.297], ["Ni", "2e", 0.5506, 0.25, 0.9033], ["Ni", "2e", 0.6545, 0.25, 0.191], ["Ni", "2e", 0.7512, 0.25, 0.4941], ["Ni", "2e", 0.9503, 0.25, 0.0997], ["Zn", "2e", 0.4471, 0.25, 0.6069]], "relaxed_in": "r²SCAN", "starting_structure": "a calculated one from the Alexandria database"}, "ground_state": {"method": "r²SCAN", "program": "our DFT code", "energy_above_hull_meV_per_atom": 34, "magnetic_order": "ferromagnetic"}, "run_times": {"this_property": ["Our DFT code, r²SCAN single point with Bader charges (20 atoms, 400 k-points, spin-polarised): 2.1 min on 16 vCPUs (AMD EPYC)."]}}